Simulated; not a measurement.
{"formula": "C9H5NO3", "space_group": "Pbcn", "property": "spin–orbit splittings at the band edges", "method": {"name": "r²SCAN with spin–orbit coupling", "program": "dft", "known_error": "In our tests on 11 semiconductors with no atom heavier than tellurium, r²SCAN's split-off energies were typically 5% under the measured ones (in Carrier and Wei, arXiv:cond-mat/0403409), while its gaps are usually too narrow, and its spin splittings have had only one test against measurement (Sakano et al., arXiv:1205.3005)."}, "notes": ["The bands, and so the gap, were made self-consistent with spin–orbit coupling, with no atom moved.", "The crystal has an inversion, which with time reversal keeps every level twofold, so no band's spins are split.", "Coordinates of k are in the reciprocal axes of the conventional cell."], "caution": "The crystal's structure or ground state is in some doubt; see the notes after the results.", "values": {"r²SCAN_gap_without_the_coupling_eV": 1.46, "r²SCAN_gap_with_the_coupling_eV": 1.46, "valence_top_at": "Γ", "conduction_bottom_at": "near k = (0.33, 0, 0)", "valence_spin_splitting_meV": 0, "valence_spin_splitting_coefficient_α_eV_Å": 0, "conduction_spin_splitting_meV": 0, "conduction_spin_splitting_coefficient_α_eV_Å": 0}, "structure": {"cell": {"a": 5.107, "b": 18.603, "c": 7.81}, "sites": [["C", "4c", 0, 0.0323, 0.25], ["C", "4c", 0, 0.1432, 0.25], ["C", "4c", 0, 0.8103, 0.25], ["C", "8d", 0.1649, 0.0839, 0.1656], ["C", "8d", 0.192, 0.0781, 0.6644], ["C", "8d", 0.194, 0.1519, 0.6631], ["H", "4c", 0, 0.7521, 0.25], ["H", "8d", 0.1508, 0.3208, 0.0951], ["H", "8d", 0.1643, 0.4548, 0.0995], ["O", "4c", 0, 0.208, 0.25], ["O", "8d", 0.1482, 0.4173, 0.5677], ["N", "4c", 0, 0.9576, 0.25]], "relaxed_in": "r²SCAN+rVV10", "starting_structure": "a measured one from the Crystallography Open Database"}, "ground_state": {"method": "r²SCAN+rVV10", "program": "dft", "energy_above_hull_meV_per_atom": 370, "magnetic_order": "none"}, "notes_on_the_results": {"notes": ["Without the coupling, neither edge is a threefold level that lies clear of the other bands, so no split-off energy is given.", "The remaining notes are on the crystal's structure and ground state.", "In our tests on crystals of molecules, so narrow a gap in r²SCAN+rVV10 was typically 25 to 40% narrower than HSE06's, which may itself be too narrow."]}, "run_times": {"this_property": ["r²SCAN single point, 2 runs (72 atoms): 13 s (18 k-points) and 22 s (48 k-points) on 16 vCPUs (Intel Xeon).", "r²SCAN single point with band energies, 3 runs (72 atoms, 18 k-points): from 10 s (bands at 7 k-points) to 26 s (bands at 37 k-points) on 16 vCPUs (Intel Xeon), summing to 49 s.", "r²SCAN+SOC single point with band energies (72 atoms, 18 k-points, with a search for the band edges over many further k-points): 46 s on 16 vCPUs (Intel Xeon).", "Together these used 35 vCPU-minutes."]}}